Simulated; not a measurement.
{"formula": "Li2SrZrCl8", "space_group": "P-1", "property": "effective masses", "method": {"name": "r²SCAN+rVV10 without spin–orbit coupling or phonons, as the bare bands' conductivity masses, averaged over each edge's carriers at 300 K", "program": "The DFT code and BoltzTraP2 26.3.1"}, "notes": ["A carrier's mass is the harmonic mean over directions.", "The distance to the next band is the least at one k-point, among the states within 0.1 eV of the edge.", "Values are capped at 50 mₑ. A heavier mass is only rough, and the interpolation's noise can make it far too light.", "Coordinates of k are in the reciprocal axes of the conventional cell.", "The remaining notes are on the crystal's structure and ground state.", "The gap of a halide in r²SCAN+rVV10 is typically 25 to 35% too narrow, by our tests."], "caution": "Some of these results are doubtful; see the notes after them.", "structure": {"cell": {"a": 6.272, "b": 6.487, "c": 8.269, "alpha": 70.07, "beta": 89.78, "gamma": 80.09}, "sites": [["Li", "2i", 0.4662, 0.3487, 0.1839], ["Sr", "1a", 0, 0, 0], ["Zr", "1b", 0, 0, 0.5], ["Cl", "2i", 0.1294, 0.2225, 0.655], ["Cl", "2i", 0.0982, 0.2611, 0.2158], ["Cl", "2i", 0.3586, 0.7651, 0.5388], ["Cl", "2i", 0.4191, 0.7335, 0.0595]], "relaxed_in": "r²SCAN+rVV10", "starting_structure": "a calculated one from the Alexandria database"}, "values": {"electron_mass_mₑ": 3.4, "electron_masses_by_direction_mₑ": {"along c": 1.6, "at 14° from the normal to the ac plane": 4.3, "at 4° from the normal to the bc plane": "over 50"}, "electron_density_of_states_mass_mₑ": 4.5, "effective_density_of_conduction_states_at_300_K_per_cm3": 2.4e+20, "conduction_bottom_at": "zone-boundary point k = (0, 0.5, 0)", "distance_to_the_next_conduction_band_eV": 0.13, "hole_mass_mₑ": 3.7, "hole_masses_by_direction_mₑ": {"at 7° from b": 1.6, "at 8° from the normal to the bc plane": 6.9, "at 2° from the normal to the ab plane": 33}, "hole_density_of_states_mass_mₑ": 4.2, "effective_density_of_valence_states_at_300_K_per_cm3": 2.1e+20, "valence_top_at": "Γ", "distance_to_the_next_valence_band_eV": 0.15}, "ground_state": {"method": "r²SCAN+rVV10", "program": "dft", "energy_above_hull_meV_per_atom": 63, "magnetic_order": "none"}, "notes_on_the_results": {"notes": ["Electrons, whose edge lies at the zone-boundary point k = (0, 0.5, 0): 1.60 mₑ along c, 4.31 at 14° from the normal to the ac plane and 63 at 4° from the normal to the bc plane, with a harmonic mean of 3.44. Their density-of-states mass, with all bands and valleys, is 4.48 mₑ. At the edge's own wavevector, the next band lies 0.30 eV higher. Among the states within 0.1 eV of the edge, that vertical distance falls to about 0.13 eV."], "on_the_method": {"known_error": "We have no test on bands as narrow as its electrons' and holes', whose masses depend strongly on the functional, and whose real carriers often hop as small polarons."}}, "run_times": {"this_property": ["r²SCAN+rVV10 single point with band energies, 5 runs (12 atoms, 40 k-points): from 8 s (bands at 100 k-points) to 20 s (bands at 320 k-points) on 16 vCPUs (Intel Xeon), summing to 81 s.", "BoltzTraP2, band interpolation and Boltzmann transport (12 atoms, 8 bands, 517 irreducible k-points): 8 s on 4 vCPUs (AMD EPYC).", "Together these used 22 vCPU-minutes."]}}